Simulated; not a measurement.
{"formula": "Na2CeNpN4", "space_group": "P2/m", "property": "magnetic ground state among collinear orders", "method": {"name": "r²SCAN", "program": "dft", "known_error": "On compounds of Ce, Yb and the actinides in our tests, it told rightly whether a magnet has a net moment or is an antiferromagnet in 29 of 41, and gave moments to 30 of 43 that have no magnetic order."}, "notes": ["The moments are spins alone, and a site's is that within a sphere whose radius is about 0.4 of its atom's shortest bond.", "A label such as N1 counts that element's sites, in the structure's order.", "The values with spin–orbit coupling rest on a further run, with no atom moved and the spins started along c. All the others leave it out. A small change in an actinide's spin doesn't show that the coupling matters little.", "A partly filled 5f shell has several states in r²SCAN, and a calculation can end in one that is up to 0.1 eV per atom above the lowest, with another gap and another ranking of the magnetic orders.", "The moments on neptunium are the spins alone, without the orbital moment, which opposes the spin and is usually as large or larger. The real moments on neptunium, and their order, may be quite different, or they may vanish.", "r²SCAN puts the filled 5f levels of neptunium too high and the empty ones too low, so the real gap may be much wider than r²SCAN's.", "With spin–orbit coupling a gap in r²SCAN is usually too narrow, so it needn't be nearer the real one than the gap without."], "caution": "Some of these results are doubtful; see the notes after them.", "structure": {"cell": {"a": 5.918, "b": 3.551, "c": 6.045, "beta": 109.39}, "sites": [["Na", "1a", 0, 0, 0], ["Na", "1f", 0, 0.5, 0.5], ["Ce", "1e", 0.5, 0.5, 0], ["Np", "1g", 0.5, 0, 0.5], ["N", "2m", 0.3184, 0, 0.7384], ["N", "2n", 0.3113, 0.5, 0.2841]], "relaxed_in": "r²SCAN", "starting_structure": "a calculated one from the Alexandria database"}, "values": {"magnetic_order": "antiferromagnetic", "kind_of_order_is_decided_in_this_method": true, "net_moment_μB_per_formula_unit": 0.0, "site_moments_μB": {"Np": [1.08, -1.08], "N1": [0.05, -0.05]}, "with_spin_orbit": {"sizes_of_spin_moments_μB": {"Np": 0.99}}, "without_it_on_the_same_k_points": {"sizes_of_spin_moments_μB": {"Np": 1.08}}, "list_of_orders": [{"order": "the ground state's order (spins opposed in all of the Np–Np pairs at 3.55 Å, none at 5.92 Å and none at 6.04 Å)", "energy_meV_per_magnetic_atom": -5.9}, {"order": "spins opposed in all of the Np–Np pairs at 3.55 Å, all at 5.92 Å and none at 6.04 Å", "energy_meV_per_magnetic_atom": -5.7}, {"order": "spins opposed in all of the Np–Np pairs at 3.55 Å, none at 5.92 Å and all at 6.04 Å", "energy_meV_per_magnetic_atom": -4.0}, {"order": "spins opposed in all of the Np–Np pairs at 3.55 Å, all at 5.92 Å and all at 6.04 Å", "energy_meV_per_magnetic_atom": -3.8}, {"order": "parallel spins", "energy_meV_per_magnetic_atom": 0}]}, "ground_state": {"method": "r²SCAN", "program": "dft", "energy_above_hull_meV_per_atom": 0}, "notes_on_the_results": {"notes": ["By their coarse meshes of k-points, the list's energies can be several meV off.", "Spins are opposed in all of the Np–Np pairs at 3.55 Å. The spins form alternating (010) layers, 3.6 Å apart.", "This is the lowest state found from ten collinear starts. The list's distances and energies, per Np, are from rougher runs with fewer k-points, on the structure relaxed from parallel spins. With the full k-points, and relaxed only where that promised a gain, this state lies 5.9 meV per Np below parallel spins. Relaxing this order promised next to no gain, so its structure is the one to which the parallel start relaxed. The list leaves out further states, from −2.7 up."]}}